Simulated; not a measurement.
{"formula": "AgZn2GaTe4", "space_group": "I-42m", "property": "refractive index and optical absorption", "method": {"name": "r²SCAN+rVV10 by independent particles, moved to HSE06's gap, without excitons, local fields, phonons or spin–orbit coupling", "program": "dft", "known_error": "In our tests on 54 crystals with direct gaps over 1.2 eV, it missed the refractive index measured below the gap by 3% on average, while Abbe numbers were about a quarter too high, and absorption near the edge was often only half the measured."}, "notes": ["The onsets share the error of HSE06's gap. In our tests on 80 compounds of Cu or Ag, HSE06 missed the measured gap by 0.35 eV on average, and was usually too narrow.", "The remaining notes are on the crystal's structure and ground state.", "r²SCAN+rVV10 puts Cu's and Ag's filled d levels too high, so such a compound's gap is typically 0.6 to 1.1 eV too narrow, and can close.", "With spin–orbit coupling a gap in r²SCAN+rVV10 is usually too narrow, so it needn't be nearer the real one than the gap without."], "caution": "Some of these results are doubtful; see the notes after them.", "structure": {"cell": {"a": 6.201, "c": 12.104}, "sites": [["Ag", "2a", 0, 0, 0], ["Zn", "4d", 0, 0.5, 0.25], ["Ga", "2b", 0, 0, 0.5], ["Te", "8i", 0.2411, 0.2411, 0.3717]], "relaxed_in": "r²SCAN+rVV10", "starting_structure": "a guess, made by putting other elements into a structure that a learned potential had relaxed, and scaling its cell"}, "values": {"refractive_index_at_long_wavelengths": 2.87, "electronic_permittivity": 8.26, "refractive_index_at_589_nm": 3.33, "refractive_index_at_589_nm_by_polarisation": {"across c": 3.34, "along c": 3.32}, "birefringence_at_long_wavelengths": 0.006, "birefringence_at_589_nm": 0.021, "abbe_number": null, "onset_of_direct_absorption_at_1_per_μm_eV": 1.8, "onset_above_band_gap_eV": 0.06, "onset_of_direct_absorption_at_10_per_μm_eV": 2.63, "direct_absorption_at_589_nm_per_μm": 3.7, "efficiency_of_an_ideal_solar_cell_0.5_μm_thick_by_direct_absorption_percent": 25.7}, "ground_state": {"method": "r²SCAN+rVV10", "program": "dft", "energy_above_hull_meV_per_atom": 5, "magnetic_order": "none"}, "notes_on_the_results": {"notes": ["Every transition is moved up by 0.48 eV, which makes the least direct gap 1.74 eV, as in HSE06. That is also its band gap.", "The transition across r²SCAN+rVV10's least direct gap, at Γ, is allowed: its Kane energy 2|p|²/m is 4.02 eV, as a mean over polarisations (0.00 across c and 12 along c). Another strong transition lies only 0.04 eV higher, and isn't counted.", "The polarisations' onsets lie close together: their spread, from where one reaches 1 per μm to where all do, is 0.04 eV.", "Up to 9 eV, the mean ε₂, smoothed, has peaks of 9.3 at 3.0 eV, 13 at 4.7 eV and 13 at 5.5 eV.", "Light of 589 nm lies above the direct gap, so the index there is the real part of a complex one, which we haven't tested and which can change fast with the wavelength. The mean index rises by 0.3745 from 656 to 486 nm, for an Abbe number of 6.2, which doesn't count, since the crystal absorbs at or near those wavelengths.", "Sunlight (AM1.5G) offers 21.4 mA/cm² above the band gap of 1.74 eV, of which a film 500 nm thick on a mirror, with no reflection at its front, absorbs 19.5. With only the radiative loss of a perfect absorber with that gap, a film's efficiency would be 25.7%.", "Spin–orbit coupling, which is left out, narrows the least direct gap by 0.27 eV, and may move the onsets by as much. The absorption at 589 nm could then be much stronger."]}, "run_times": {"this_property": ["HSE06 single point with band energies (8 atoms, 75 k-points, bands at 3 k-points): 43 s on 16 vCPUs (AMD EPYC).", "r²SCAN+rVV10 single point with independent-particle optics, 2 runs (8 atoms, 75 k-points): 39 s (1 k-point for the optics, 14 empty bands) and 3.1 min (42 empty bands) on 4 vCPUs (AMD EPYC).", "Together these used 26 vCPU-minutes."]}}